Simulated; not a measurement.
{"film": "amorphous In–Ga–Zn oxide (In:Ga:Zn = 1:4:1)", "defect": "one H in an oxygen vacancy", "method": "Plane-wave PAW DFT in our DFT code, at the one k-point (¼, ¼, ¼) and at the film's own fixed lattice. r²SCAN found the structures, with the middle of a smooth cutoff at 330 eV in the searches and then at 540 eV. HSE06, DD-PBE0 and HISS are single points at those structures, at 510 eV. DD-PBE0 has 1/ε∞ = 0.294 of exact exchange, by the film's calculated ε∞, and HISS is a double range-separated hybrid. An even number of electrons was relaxed without spin, and then tested for a lower magnetic state in r²SCAN, but in the hybrids only at saddles with a narrow gap. \"HSE06, relaxed\" is no single point, but has each structure converged again in HSE06. At each charge DFT relaxed starting structures about the site, and for a full shell that stayed there a learned potential proposed more. The lowest form at the site was taken, which needn't be the lowest in the cell. Where hops were searched, it then settled, step by step, into any lower minimum that it reaches with its electrons kept, either over less than 0.2 eV or, if that minimum is no hop away, by a way no higher than its lowest hop. Values are for the settled form unless they say otherwise. Only forms with the H on metal were searched, and a hydroxyl beside trapped electrons may lie lower. Further electrons count as the defect's if a metal within 4.2 Å of the H has a good share of them, so their trap may be a new bond beside it. Some starts at −1 moved metals or an O by 1 to 3 Å to make room for one, and how fast such a form arises is unknown. The learned potential followed up only the first round of those starts, and only where that gave a new or lower form. A formation energy has the Fermi level at the conduction edge, counts O from ½O₂ and H from ½H₂ at rest, and has Kumagai and Oba's correction for a charge's images. A level (q/q′) is the Fermi level at which those charges tie. Levels are counted from the same method's conduction edge in the perfect cell, with its atoms at rest, so a negative one is in the gap and a positive one in the band. A hop moves an O or H by over 1.5 Å to another site, or changes what an H is bonded to. It keeps any trapped electrons at every minimum and saddle on its way, and in r²SCAN has a barrier back of at least 0.15 eV. Its barrier is r²SCAN's highest saddle over the start, with no zero-point energy or correction for images. Where it has several, those within 0.1 eV of that one were tested too, and some lower ones, as where its prefactor is large. Its rate adds the waiting time over any of them that lengthens the wait by a quarter or more in some method. An untested one may still be the slowest. A rate is along that one way, and counts no time in any minimum but the start. A hop's end may fall further. A single hop may be undone, so these aren't the activation energies of diffusion. Rates are from harmonic transition-state theory with quantum modes and no thermal expansion, times Skodje and Truhlar's tunnelling factor for a parabolic barrier. A prefactor is one saddle's rate divided by exp(−barrier/kT), so it includes the zero-point energy, which the barrier leaves out. Every method's rate has r²SCAN's prefactor, in which any other mode within 15 cm⁻¹ of zero counts as 15. A site that has no such form, as one that traps nothing, has no value. A hop is a site's lowest of its sort in r²SCAN, even where the defect would sooner ionise. A site has no value where none of that sort was converged, and may have none where its search suggests a lower one, so those that have one needn't be typical. Nor has it one in a method in which the hop is shallow, with a filled level at its start or a counted saddle over the conduction edge or within 0.3 eV of it. Two sites of a cell that give the same values, as where they lead to one form, count once. Each quantity is over the sites that have it in all the methods shown, and a method that lacks over a fifth of its sites isn't shown. Sites are grouped by the metals about the vacant site, the hydroxyl's O or the hydride, and for a level about the O that was taken out.", "film's_making": "The film is modelled by 8 cubic, periodic and stoichiometric cells of 174 atoms, with no surface and no hydrogen of their own. A learned potential cooled each from a melt, at 10 K/ps from 1,900 to 700 K, at no pressure. r²SCAN relaxed the cells to zero pressure, though a cube keeps a shear stress of about 1 GPa, and aged them: it put a vacancy (neutral, and +2) or a proton at each O, or a hydride beside each metal atom, relaxed, undid that and relaxed again, and kept any form that was over 0.04 eV lower with no O–O or metal–metal bond. A wider search can still find lower ones. A sputtered or ALD film isn't made so, and its structure may differ.", "known_errors": {"levels": "At 34 sites r²SCAN's search was repeated with twice the effort and another seed. Of their 60 forms, 49 kept their energy within 0.05 eV. Seven came out lower, by up to 0.4 eV (about 30% of r²SCAN's gap), and four higher, by up to 0.75. Forms in five compositions were relaxed again in cells eight times as large, in r²SCAN at the lower cutoff and with no new search. Some bare vacancies then gave their electrons to the band, and fell by 0.4 to 1.5 eV (30% of r²SCAN's gap or more), so the small cell can hold forms that a film wouldn't. They were all three neutral ones whose filled level lay within 0.3 eV of the conduction edge, three of 13 from there to 0.7, and seven of nine at +1 within 0.6, but none of 13 deeper forms. With electrons kept at the defect, 39 levels moved by 0.05 eV (root mean square; 4% of that gap), and 81 formation energies by 0.06, but 20 others, in which more than five atoms move over 0.5 Å, by 0.18 (15%). At the same structures, 16 r²SCAN levels differed in VASP by 0.04 eV, and 40 formation energies by 0.07 (root mean squares; 3 and 5% of the gap). From each method's conduction edge, 29 levels lay on average 0.57 eV higher in r²SCAN than in the RPA with G₀W₀'s edge, and 0.40 higher in HSE06 (19 and 14% of G₀W₀'s gap). DD-PBE0's and HISS's differed from the RPA's by 2 and 5% of it (root mean squares), though their gaps are 17% wider. Those tests were made before starts that rearrange the film were added at −1. With about twice the starts, that form's energy then stayed within 0.05 eV at 11 of 16 sites, fell at two, by up to 0.7 eV (about half of r²SCAN's gap), and rose at three, by up to 0.5. In cells eight times as large, 20 forms with two electrons trapped beside one H were relaxed again too. Five of the nine whose filled level lay over r²SCAN's conduction edge or within 0.3 eV of it gave them to the band, but none of 11 deeper ones. With their electrons kept, their levels moved by 0.05 eV (root mean square; 3% of r²SCAN's gap). ", "hops": "At 34 sites r²SCAN's search was repeated with twice the effort and another seed. Of their 50 lowest barriers, 37 stayed within 0.05 eV. The rest moved by a median of 24%, and three several-fold, mostly as the defect began in another form. At the full cutoff and with opposite finite differences, 12 hops' r²SCAN prefactors moved by 0.08 of a decade (root mean square; 20%), but the harmonic approximation itself wasn't tested. Converged again in cells eight times as large, in r²SCAN at the lower cutoff, 61 barriers moved by 0.10 eV (root mean square; 12% of their mean), and most where the defect rearranges the film widely. Nine more had saddles whose filled level lay over r²SCAN's conduction edge or within 0.3 eV of it, and at least four of those ionised. Even with their electrons kept at the defect, the nine fell by 25% on average (17% in HSE06 at those structures), and two by over 75%. At the same structures, 31 r²SCAN barriers differed in VASP by 0.05 eV (root mean square; 6%). Against the RPA at the same structures, 36 barriers of defects with H were on average 12% lower in r²SCAN, and 7 to 8% in HSE06 and DD-PBE0, while HISS's scattered by 12%. For 24 of bare vacancies, the root mean square difference was 5% in HSE06 and DD-PBE0, 10% in r²SCAN and 14% in HISS."}, "lab_check": {"levels": "We found no measured thermodynamic level or formation energy of this defect in an amorphous film, so those and their trends with composition are unchecked. In crystalline ZnO, r²SCAN makes H on an O site a shallow donor, as is observed. Five of hydrogen's harmonic wavenumbers in crystalline ZnO and In₂O₃ were 5.3% from measured ones in r²SCAN (root mean square, with the stretches' anharmonicity taken out), which just misses our bar of 5%. This defect's two were 8% low and 5% high. HSE06's gap of amorphous InGaZnO₄ is 21% under measured ones, and DD-PBE0's and HISS's are 8 to 9% over.", "hops": "We found no measured barrier or rate that is known to be this defect's, so these values are unchecked. Models of films' anneals and transistors' drift that were built on like calculations have missed their tests against measurements."}, "density_g/cm³": 5.53, "sites": "24 in 8 cells, each chosen at random, apart from its cell's others", "of_which_are_in_a_lower_form_of_their_cell,_to_which_the_defect_led,_and_needn't_be_typical": 2, "mean_gap_eV": {"r²SCAN": 1.8, "HSE06": 2.96, "DD-PBE0": 4.1, "HISS": 3.91, "HSE06, relaxed": 3.01}, "sites_that_trap_no_further_electrons_in_r²SCAN,_which_alone_searched_them": 0, "other_sites_by_their_stable_charge_at_the_conduction_edge,_before_any_hop": {"r²SCAN": {"+1": 24}, "HSE06": {"+1": 24}, "DD-PBE0": {"−1": 14, "+1": 10}, "HISS": {"+1": 16, "−1": 8}, "HSE06, relaxed": {"+1": 24}}, "sites_whose_lowest_way_out_found_in_r²SCAN_is_to_ionise,_by_charge": {"+1": 1}, "the level (+1/−1) from the conduction edge, in eV": {"sites": 24, "mean": {"r²SCAN": 0.64, "HSE06": 0.41, "DD-PBE0": -0.04, "HISS": 0.11, "HSE06, relaxed": 0.38}, "standard_deviation": {"r²SCAN": 0.18, "HSE06": 0.19, "DD-PBE0": 0.2, "HISS": 0.24, "HSE06, relaxed": 0.19}, "least": {"r²SCAN": 0.32, "HSE06": 0.1, "DD-PBE0": -0.36, "HISS": -0.3, "HSE06, relaxed": 0.07}, "most": {"r²SCAN": 0.92, "HSE06": 0.73, "DD-PBE0": 0.31, "HISS": 0.55, "HSE06, relaxed": 0.68}, "HSE06's_mean_by_the_metals": {"Ga2Zn": "0.36 at 3 sites", "Ga3": "0.43 at 6 sites", "InGa2": "0.50 at 6 sites", "InGaZn": "0.25 at 3 sites"}, "note": "At 5 of those 24 sites it rests on a form that is shallow in r²SCAN, with a filled level over the conduction edge or within 0.3 eV of it, and half or more of such forms ionised in a larger cell."}, "the level (+1/−1) from the conduction edge once each charge has made the most downhill of its lowest few hops, if any, in eV": {"sites": 23, "mean": {"r²SCAN": 0.7, "HSE06": 0.49, "DD-PBE0": 0.03, "HISS": 0.18, "HSE06, relaxed": 0.45}, "standard_deviation": {"r²SCAN": 0.19, "HSE06": 0.2, "DD-PBE0": 0.21, "HISS": 0.25, "HSE06, relaxed": 0.2}, "least": {"r²SCAN": 0.32, "HSE06": 0.1, "DD-PBE0": -0.36, "HISS": -0.3, "HSE06, relaxed": 0.07}, "most": {"r²SCAN": 1.03, "HSE06": 0.88, "DD-PBE0": 0.42, "HISS": 0.56, "HSE06, relaxed": 0.85}, "HSE06's_mean_by_the_metals": {"Ga3": "0.52 at 6 sites", "InGa2": "0.56 at 6 sites", "InGaZn": "0.36 at 3 sites"}, "note": "At 5 of those 23 sites it rests on a form that is shallow in r²SCAN, with a filled level over the conduction edge or within 0.3 eV of it, and half or more of such forms ionised in a larger cell."}, "the formation energy at charge +1, in eV": {"sites": 24, "mean": {"r²SCAN": 3.51, "HSE06": 3.61, "DD-PBE0": 4.12, "HISS": 4.23, "HSE06, relaxed": 3.63}, "standard_deviation": {"r²SCAN": 0.32, "HSE06": 0.35, "DD-PBE0": 0.37, "HISS": 0.42, "HSE06, relaxed": 0.35}, "least": {"r²SCAN": 2.83, "HSE06": 2.81, "DD-PBE0": 3.25, "HISS": 3.21, "HSE06, relaxed": 2.83}, "most": {"r²SCAN": 4.14, "HSE06": 4.27, "DD-PBE0": 4.8, "HISS": 4.96, "HSE06, relaxed": 4.29}, "HSE06's_mean_by_the_metals": {"Ga2Zn": "3.79 at 3 sites", "Ga3": "3.66 at 6 sites", "InGa2": "3.58 at 6 sites", "InGaZn": "3.49 at 3 sites"}}, "the formation energy at charge −1, in eV": {"sites": 24, "mean": {"r²SCAN": 4.79, "HSE06": 4.44, "DD-PBE0": 4.04, "HISS": 4.45, "HSE06, relaxed": 4.4}, "standard_deviation": {"r²SCAN": 0.35, "HSE06": 0.37, "DD-PBE0": 0.38, "HISS": 0.44, "HSE06, relaxed": 0.36}, "least": {"r²SCAN": 4.27, "HSE06": 3.82, "DD-PBE0": 3.38, "HISS": 3.58, "HSE06, relaxed": 3.79}, "most": {"r²SCAN": 5.42, "HSE06": 5.04, "DD-PBE0": 4.69, "HISS": 5.34, "HSE06, relaxed": 5.01}, "HSE06's_mean_by_the_metals": {"Ga2Zn": "4.51 at 3 sites", "Ga3": "4.51 at 6 sites", "InGa2": "4.58 at 6 sites", "InGaZn": "3.99 at 3 sites"}, "note": "At 5 of those 24 sites it rests on a form that is shallow in r²SCAN, with a filled level over the conduction edge or within 0.3 eV of it, and half or more of such forms ionised in a larger cell."}, "the trapped electrons' Kohn–Sham level, where it's the highest filled one, at charge −1, from the conduction edge, in eV": {"sites": 23, "mean": {"r²SCAN": -0.68, "HSE06": -1.35, "DD-PBE0": -2.36, "HISS": -1.94, "HSE06, relaxed": -1.41}, "standard_deviation": {"r²SCAN": 0.4, "HSE06": 0.48, "DD-PBE0": 0.52, "HISS": 0.57, "HSE06, relaxed": 0.44}, "least": {"r²SCAN": -1.29, "HSE06": -2.07, "DD-PBE0": -3.11, "HISS": -2.76, "HSE06, relaxed": -2.1}, "most": {"r²SCAN": 0.01, "HSE06": -0.48, "DD-PBE0": -1.4, "HISS": -0.81, "HSE06, relaxed": -0.64}, "HSE06's_mean_by_the_metals": {"Ga2Zn": "-1.54 at 3 sites", "Ga3": "-1.09 at 6 sites", "InGa2": "-1.50 at 5 sites", "InGaZn": "-1.39 at 3 sites"}, "note": "It leaves out any site whose level is buried in the valence band in one of these methods, and so may be too shallow. At 5 of those 23 sites it rests on a form that is shallow in r²SCAN, with a filled level over the conduction edge or within 0.3 eV of it, and half or more of such forms ionised in a larger cell."}, "the energy of filling the same site's vacancy from H₂, from charge 0 to +1, for each H and with electrons at the conduction edge, in eV": {"sites": 22, "mean": {"r²SCAN": -0.4, "HSE06": -0.13, "DD-PBE0": 0.29, "HISS": 0.06, "HSE06, relaxed": -0.1}, "standard_deviation": {"r²SCAN": 0.36, "HSE06": 0.38, "DD-PBE0": 0.4, "HISS": 0.45, "HSE06, relaxed": 0.38}, "least": {"r²SCAN": -1.07, "HSE06": -0.84, "DD-PBE0": -0.48, "HISS": -0.86, "HSE06, relaxed": -0.81}, "most": {"r²SCAN": 0.19, "HSE06": 0.5, "DD-PBE0": 0.95, "HISS": 0.84, "HSE06, relaxed": 0.53}, "HSE06's_mean_by_the_metals": {"Ga2Zn": "0.15 at 3 sites", "Ga3": "-0.15 at 5 sites", "InGa2": "-0.16 at 6 sites"}}, "the energy of filling the same site's vacancy from H₂, from charge +2 to +1, for each H and with electrons at the conduction edge, in eV": {"sites": 22, "mean": {"r²SCAN": -0.67, "HSE06": -0.84, "DD-PBE0": -1.34, "HISS": -1.31, "HSE06, relaxed": -0.87}, "standard_deviation": {"r²SCAN": 0.37, "HSE06": 0.4, "DD-PBE0": 0.42, "HISS": 0.46, "HSE06, relaxed": 0.41}, "least": {"r²SCAN": -1.49, "HSE06": -1.91, "DD-PBE0": -2.51, "HISS": -2.66, "HSE06, relaxed": -1.94}, "most": {"r²SCAN": 0.05, "HSE06": -0.11, "DD-PBE0": -0.6, "HISS": -0.54, "HSE06, relaxed": -0.13}, "HSE06's_mean_by_the_metals": {"Ga2Zn": "-0.82 at 3 sites", "Ga3": "-1.15 at 5 sites", "InGa2": "-0.61 at 6 sites"}}, "the barrier of the lowest hop found at charge +1 (from H on metal to a hydroxyl), in eV": {"sites": 22, "mean": {"r²SCAN": 1.29, "HSE06": 1.33, "DD-PBE0": 1.38, "HISS": 1.53, "HSE06, relaxed": 1.33}, "standard_deviation": {"r²SCAN": 0.15, "HSE06": 0.16, "DD-PBE0": 0.16, "HISS": 0.19, "HSE06, relaxed": 0.16}, "least": {"r²SCAN": 0.89, "HSE06": 0.94, "DD-PBE0": 1.0, "HISS": 1.15, "HSE06, relaxed": 0.94}, "most": {"r²SCAN": 1.59, "HSE06": 1.65, "DD-PBE0": 1.7, "HISS": 2.04, "HSE06, relaxed": 1.65}, "HSE06's_mean_by_the_metals": {"Ga2Zn": "1.14 at 3 sites", "Ga3": "1.36 at 5 sites", "InGa2": "1.36 at 5 sites", "InGaZn": "1.41 at 3 sites"}}, "log10 of the rate per second of the lowest hop found at charge +1 (from H on metal to a hydroxyl), at 100 °C": {"sites": 22, "mean": {"r²SCAN": -3.0, "HSE06": -3.6, "DD-PBE0": -4.4, "HISS": -6.3, "HSE06, relaxed": -3.7}, "standard_deviation": {"r²SCAN": 2.3, "HSE06": 2.2, "DD-PBE0": 2.2, "HISS": 2.4, "HSE06, relaxed": 2.3}}, "log10 of the rate per second of the lowest hop found at charge +1 (from H on metal to a hydroxyl), at 250 °C": {"sites": 22, "mean": {"r²SCAN": 1.5, "HSE06": 1.1, "DD-PBE0": 0.6, "HISS": -0.8, "HSE06, relaxed": 1.1}, "standard_deviation": {"r²SCAN": 1.6, "HSE06": 1.6, "DD-PBE0": 1.5, "HISS": 1.7, "HSE06, relaxed": 1.6}}, "log10 of the rate per second of the lowest hop found at charge +1 (from H on metal to a hydroxyl), at 400 °C": {"sites": 22, "mean": {"r²SCAN": 4.1, "HSE06": 3.8, "DD-PBE0": 3.4, "HISS": 2.3, "HSE06, relaxed": 3.8}, "standard_deviation": {"r²SCAN": 1.3, "HSE06": 1.3, "DD-PBE0": 1.2, "HISS": 1.3, "HSE06, relaxed": 1.3}}, "the barrier of the lowest hop found at charge +1 (H moves among the metals), in eV": {"sites": 16, "mean": {"r²SCAN": 1.99, "HSE06": 2.0, "DD-PBE0": 2.02, "HISS": 2.12, "HSE06, relaxed": 2.0}, "standard_deviation": {"r²SCAN": 0.73, "HSE06": 0.75, "DD-PBE0": 0.76, "HISS": 0.83, "HSE06, relaxed": 0.75}, "least": {"r²SCAN": 0.44, "HSE06": 0.44, "DD-PBE0": 0.44, "HISS": 0.45, "HSE06, relaxed": 0.43}, "most": {"r²SCAN": 2.94, "HSE06": 2.94, "DD-PBE0": 2.96, "HISS": 3.1, "HSE06, relaxed": 2.94}, "HSE06's_mean_by_the_metals": {"Ga2Zn": "2.40 at 3 sites", "Ga3": "1.97 at 4 sites", "InGa2": "2.17 at 3 sites"}}, "log10 of the rate per second of the lowest hop found at charge +1 (H moves among the metals), at 100 °C": {"sites": 16, "mean": {"r²SCAN": -13.5, "HSE06": -13.6, "DD-PBE0": -13.9, "HISS": -15.2, "HSE06, relaxed": -13.6}, "standard_deviation": {"r²SCAN": 9.4, "HSE06": 9.6, "DD-PBE0": 9.8, "HISS": 10.5, "HSE06, relaxed": 9.6}}, "log10 of the rate per second of the lowest hop found at charge +1 (H moves among the metals), at 250 °C": {"sites": 16, "mean": {"r²SCAN": -5.8, "HSE06": -5.9, "DD-PBE0": -6.1, "HISS": -7.0, "HSE06, relaxed": -5.9}, "standard_deviation": {"r²SCAN": 6.6, "HSE06": 6.8, "DD-PBE0": 6.9, "HISS": 7.4, "HSE06, relaxed": 6.8}}, "log10 of the rate per second of the lowest hop found at charge +1 (H moves among the metals), at 400 °C": {"sites": 16, "mean": {"r²SCAN": -1.5, "HSE06": -1.6, "DD-PBE0": -1.7, "HISS": -2.5, "HSE06, relaxed": -1.6}, "standard_deviation": {"r²SCAN": 5.1, "HSE06": 5.2, "DD-PBE0": 5.2, "HISS": 5.7, "HSE06, relaxed": 5.2}}}